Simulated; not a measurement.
{"formula": "Ti2RhC", "space_group": "R-3m", "property": "plasma frequency and Fermi velocity", "method": {"name": "r²SCAN", "program": "The DFT code and BoltzTraP2 26.3.1", "known_error": "In our tests on 28 metals, its plasma frequencies missed the measured ones by 13% in the median and were mostly too high, most of all in the magnets Fe and FeSn, at 1.7 and 2.6 times the measured."}, "notes": ["BoltzTraP2 interpolated the bands from 1118 irreducible k-points. The sums over the Fermi surface are at 300 K, without spin–orbit coupling. The plasma frequency is Drude's, unscreened. All electrons are taken to have one mean free path λ, which isn't calculated. Correlations that make electrons heavier are left out."], "structure": {"cell": {"a": 2.99, "c": 19.634}, "sites": [["Ti", "6c", 0, 0, 0.2284], ["Rh", "3a", 0, 0, 0], ["C", "3b", 0, 0, 0.5]], "relaxed_in": "r²SCAN", "starting_structure": "a calculated one from the Alexandria database"}, "values": {"plasma_frequency_eV": 4.22, "rms_fermi_velocity_1e5_m_per_s": 3.8, "resistivity_times_mean_free_path_1e-16_ohm_m2": 11.3, "lowest_plasma_frequency_eV": 3.44, "highest_plasma_frequency_eV": 4.57, "resistivity_times_mean_free_path_along_best_axis_1e-16_ohm_m2": 9.99, "resistivity_times_mean_free_path_along_worst_axis_1e-16_ohm_m2": 15.5}, "ground_state": {"method": "r²SCAN", "program": "dft", "energy_above_hull_meV_per_atom": 116, "magnetic_order": "none"}, "notes_on_the_results": {"notes": ["The plasma frequency is 4.57 eV in the ab plane and 3.44 along c, with a root mean square of 4.22. On their own k-mesh, these sums have 0.60 states per eV and atom at the Fermi level.", "The resistivity times λ is 9.99 × 10⁻¹⁶ Ω m² in the ab plane and 15.5 along c, with a harmonic mean of 11.3."]}, "run_times": {"this_property": ["r²SCAN single point with band energies, 4 runs (4 atoms, 1,024 k-points): from 7 s (bands at 169 k-points) to 11 s (bands at 320 k-points) on 4 vCPUs (AMD EPYC), summing to 35 s.", "r²SCAN single point with band energies (4 atoms, 1,024 k-points, bands at 1,118 k-points): 7 s on 16 vCPUs (AMD EPYC).", "BoltzTraP2, band interpolation and Boltzmann transport, 3 runs (4 atoms, 3 bands): from 4 s (169 irreducible k-points) to 9 s (1,118 irreducible k-points) on 4 vCPUs (AMD EPYC), summing to 17 s.", "Together these used 5.3 vCPU-minutes."]}}